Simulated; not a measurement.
{"formula": "MnPt3", "space_group": "I4/mmm", "property": "orbital make-up of the electronic states", "method": {"name": "r²SCAN, with Löwdin's projections of the states", "program": "our DFT code", "known_error": "In our tests on 61 crystals, our DFT code and VASP agreed within 0.05 eV on a centre and 1 point on a share nine times in ten, but another choice of orbitals often changes a share by 10 to 60% of itself, and typically moves a centre by 0.1 eV, or by 0.3 for an early metal's d and 0.7 for a metal's p."}, "notes": ["Our DFT code projects the states on free atoms' orbitals, made orthogonal by Löwdin's method, and our own script averages over energy, so counts and shares are approximate.", "A shell's centre is the mean energy of the middle 80% of its filled states, over all its element's atoms, and its marks are the means around their 10% and 90% points. Its count includes its share of the bonds, so a formally empty shell has one too.", "Energies are from the Fermi level, and states are counted down to −12 eV. A shell may have gaps between its marks, so its centre is a mean and needn't be a level. Weight in a distant band can pull a mark far out, and the centre too.", "Densities of states are of both spins, and are converged to about 5%, except beside narrow peaks and in dips. Those at the Fermi level are averaged over about 0.1 eV, so beside a steep edge they take in its tail.", "The rest of the states lies in shells that aren't named, such as most elements' outer s, or in no orbital, as between the atoms. Most metals' empty p shells aren't projected on, so their neighbours' counts and shares take in part of that weight.", "These states are calculated without spin–orbit coupling, which would split Pt 5d.", "The remaining notes are on the crystal's structure and ground state.", "r²SCAN can give a metal moments that are too large, or that the real one lacks, and can choose the wrong order."], "values": {"filled_shells": {"Mn 3d": {"electrons_per_atom": 5.5, "centre_eV": -3.03, "lower_mark_eV": -5.3, "upper_mark_eV": -1.1}, "Pt 5d": {"electrons_per_atom": 9.0, "centre_eV": -3.47, "lower_mark_eV": -5.9, "upper_mark_eV": -1.0}}, "states_at_the_fermi_level_per_eV_per_atom": 0.63, "mean_states_per_eV_per_atom_in_ranges_from_the_fermi_level": {"−1.5 to 0 eV": 1.04, "−0.3 to 0 eV": 0.75, "0 to 0.3 eV": 0.61, "0 to 1.5 eV": 0.4}, "shares_at_the_fermi_level_percent": {"Pt 5d": 83, "Mn 3d": 6, "the rest": 11}, "states_at_the_fermi_level_per_eV_per_atom_of_its_element": {"Mn 3d": 0.16, "Pt 5d": 0.7}}, "structure": {"cell": {"a": 3.916, "c": 15.664}, "sites": [["Mn", "4e", 0, 0, 0.1251], ["Pt", "4c", 0, 0.5, 0], ["Pt", "4d", 0, 0.5, 0.25], ["Pt", "4e", 0, 0, 0.3758]], "relaxed_in": "r²SCAN", "starting_structure": "a calculated one from the Alexandria database"}, "ground_state": {"method": "r²SCAN", "program": "our DFT code", "energy_above_hull_meV_per_atom": 22, "magnetic_order": "antiferromagnetic"}, "notes_on_the_results": {"notes": ["Within 1.5 eV of the Fermi level the density of states, per eV and atom and averaged over about 0.1 eV, is highest (1.45) at −1.00 eV. Within 1.5 eV of the Fermi level it is lowest (0.18) at +1.00 eV.", "The remaining notes are on the crystal's structure and ground state.", "The crystal lies 22 meV per atom above another structure of this formula, a measured one (COD 1523341) in space group Pm-3m."]}, "run_times": {"this_property": ["Our DFT code, r²SCAN single point with density of states (16 atoms, 243 k-points, 1,445-point k-mesh for the density of states, spin-polarised): 38 s on 16 vCPUs (AMD EPYC)."]}}